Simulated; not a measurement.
{"formula": "Rb2CeCl4F2", "space_group": "C2/m", "property": "spin–orbit splittings at the band edges", "method": {"name": "r²SCAN with spin–orbit coupling", "program": "dft", "known_error": "In our tests on 11 semiconductors with no atom heavier than tellurium, r²SCAN's split-off energies were typically 5% under the measured ones (in Carrier and Wei, arXiv:cond-mat/0403409), while its gaps are usually too narrow, and its spin splittings have had only one test against measurement (Sakano et al., arXiv:1205.3005)."}, "notes": ["The bands, and so the gap, were made self-consistent with spin–orbit coupling, with no atom moved.", "The crystal has an inversion, which with time reversal keeps every level twofold, so no band's spins are split.", "Coordinates of k are in the reciprocal axes of the conventional cell.", "The remaining notes are on the crystal's structure and ground state.", "The gap of a halide in r²SCAN+rVV10 is typically 25 to 35% too narrow, by our tests."], "values": {"r²SCAN_gap_without_the_coupling_eV": 1.87, "r²SCAN_gap_with_the_coupling_eV": 1.8, "valence_top_at": "zone-boundary point k = (0, 0, 0.5)", "conduction_bottom_at": "near k = (0, 0.67, 0)", "valence_spin_splitting_meV": 0, "valence_spin_splitting_coefficient_α_eV_Å": 0, "conduction_spin_splitting_meV": 0, "conduction_spin_splitting_coefficient_α_eV_Å": 0}, "structure": {"cell": {"a": 11.466, "b": 7.486, "c": 5.593, "beta": 100.19}, "sites": [["Rb", "4i", 0.3352, 0, 0.6823], ["Ce", "2a", 0, 0, 0], ["Cl", "8j", 0.1053, 0.2587, 0.7904], ["F", "4i", 0.1437, 0, 0.2879]], "relaxed_in": "r²SCAN+rVV10", "starting_structure": "a calculated one from the Alexandria database"}, "ground_state": {"method": "r²SCAN+rVV10", "program": "dft", "energy_above_hull_meV_per_atom": 21, "magnetic_order": "none"}, "notes_on_the_results": {"notes": ["Without the coupling, neither edge is a threefold level that lies clear of the other bands, so no split-off energy is given."]}, "run_times": {"this_property": ["r²SCAN single point, 2 runs (9 atoms): 18 s (45 k-points) and 31 s (192 k-points) on 4 vCPUs (Intel Xeon).", "r²SCAN single point with band energies, 2 runs (9 atoms, 45 k-points): 18 s (bands at 13 k-points) and 28 s (bands at 84 k-points) on 4 vCPUs (Intel Xeon).", "r²SCAN+SOC single point with band energies (9 atoms, 45 k-points, with a search for the band edges over many further k-points): 15 s on 16 vCPUs (Intel Xeon).", "Together these used 10 vCPU-minutes."]}}